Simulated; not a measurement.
{"formula": "CrTi6O12", "space_group": "P-1", "property": "electronic permittivity and Born charges", "method": {"name": "HSE06 perturbation theory, with the ions held, on the structure from r²SCAN+U (U = 1 eV on Cr and 1.4 eV on Ti), in its magnetic order", "program": "dft", "known_error": "In our tests of HSE06 on 15 magnetic insulators, beside four in which it gave no value or didn't finish, the electronic permittivity was typically 6% from the measured one, and no crystal's mean error was much over 10%, except in two compounds of Eu, whose values were 20 and 51% too high."}, "notes": ["The indices and the reflectance, at normal incidence, hold well below the gap and above the vibrations, and the polarisability is by Clausius and Mossotti's relation. A single permittivity is a mean over directions, and the single index and the reflectance follow from the mean electronic permittivity. The principal indices are listed lowest first, and the birefringence is their spread.", "Tensors have x along a and y in the plane of a and b, and a Born tensor is that of the atom at its site's listed position, with a row for each direction of the field. An element's sites are numbered in the structure's order.", "The structure's stability wasn't tested in HSE06.", "The remaining notes are on the crystal's structure and ground state.", "In our tests on oxides, the gap in r²SCAN with a U missed measured ones by 0.5 eV on average, and was about as often too wide as too narrow.", "r²SCAN+U can choose the wrong magnetic order, or give one to a crystal that really has none.", "With a U, an order of the d orbitals can distort a crystal far more than it really does."], "caution": "Some of these results are doubtful; see the notes after them.", "values": {"electronic_permittivity": 6.25, "refractive_index": 2.5, "principal_refractive_indices": [2.418, 2.523, 2.557], "birefringence": 0.14, "reflectance_below_the_gap": 0.184, "electronic_polarisability_Å3_per_formula_unit": 29.1, "electronic_permittivity_tensor": [[6.12, 0.22, 0.25], [0.22, 6.25, -0.08], [0.25, -0.08, 6.38]], "born_charges_e": [{"site": "Cr1", "mean": 3.79, "tensor": [[4.08, -0.33, -0.66], [-0.4, 3.43, -0.46], [-0.09, -1.01, 3.85]]}, {"site": "Cr2", "mean": 3.36, "tensor": [[3.33, -0.35, -0.31], [-0.88, 3.72, -0.32], [-0.6, -0.47, 3.02]]}, {"site": "Ti1", "mean": 3.44, "tensor": [[3.41, -0.35, 0.46], [-0.22, 3.55, -0.28], [0.32, -0.11, 3.37]]}, {"site": "Ti2", "mean": 5.49, "tensor": [[5.6, -0.38, 0.24], [-0.37, 5.11, 0.14], [0.39, -0.08, 5.75]]}, {"site": "Ti3", "mean": 3.75, "tensor": [[3.46, 0.08, -0.08], [-0.1, 3.68, -0.07], [-0.3, 0.53, 4.1]]}, {"site": "Ti4", "mean": 5.3, "tensor": [[5.12, 0.1, -0.28], [0.49, 5.26, 0.13], [-0.29, 0.11, 5.53]]}, {"site": "Ti5", "mean": 3.22, "tensor": [[3.25, 0.24, 0.12], [0.4, 3.41, 0.12], [0.42, 0.32, 3.0]]}, {"site": "Ti6", "mean": 5.5, "tensor": [[5.45, 0.33, 0.4], [0.86, 5.88, -0.14], [0.21, -0.06, 5.17]]}, {"site": "O1", "mean": -2.33, "tensor": [[-2.07, -0.01, -0.36], [0.14, -2.08, -0.78], [-0.44, -0.68, -2.84]]}, {"site": "O2", "mean": -2.56, "tensor": [[-3.04, 0.14, 0.11], [-0.13, -1.72, -0.57], [0.12, -0.43, -2.91]]}, {"site": "O3", "mean": -2.41, "tensor": [[-2.19, -0.64, -0.18], [-0.66, -2.97, -0.39], [0.25, -0.13, -2.07]]}, {"site": "O4", "mean": -2.6, "tensor": [[-2.0, -0.45, 0.18], [-0.5, -2.54, 0.11], [0.26, -0.04, -3.25]]}, {"site": "O5", "mean": -2.51, "tensor": [[-2.52, -0.26, 0.25], [0.12, -2.33, 0.56], [0.27, 0.22, -2.67]]}, {"site": "O6", "mean": -2.67, "tensor": [[-2.18, -0.25, 0.45], [-0.53, -2.49, 0.86], [0.48, 1.01, -3.33]]}, {"site": "O7", "mean": -2.19, "tensor": [[-2.35, 0.22, -0.33], [0.02, -2.6, 0.01], [-0.3, -0.39, -1.62]]}, {"site": "O8", "mean": -2.65, "tensor": [[-2.82, -0.48, -1.09], [-0.36, -2.7, -0.32], [-1.16, -0.47, -2.42]]}, {"site": "O9", "mean": -2.78, "tensor": [[-3.5, 1.0, 0.24], [0.64, -2.78, 0.02], [0.24, 0.11, -2.06]]}, {"site": "O10", "mean": -2.68, "tensor": [[-3.04, -0.01, 0.66], [-0.26, -2.31, 0.1], [0.55, 0.08, -2.69]]}, {"site": "O11", "mean": -2.71, "tensor": [[-1.92, 0.41, -0.25], [0.28, -3.55, 0.67], [-0.17, 0.51, -2.66]]}, {"site": "O12", "mean": -2.19, "tensor": [[-2.35, 0.64, -0.05], [0.8, -2.4, 0.23], [-0.52, 0.24, -1.82]]}]}, "structure": {"cell": {"a": 5.836, "b": 5.886, "c": 11.752, "alpha": 100.12, "beta": 99.38, "gamma": 100.09}, "sites": [["Cr", "1a", 0, 0, 0], ["Cr", "1b", 0, 0, 0.5], ["Ti", "2i", 0.1309, 0.3077, 0.3034], ["Ti", "2i", 0.1467, 0.3197, 0.8015], ["Ti", "2i", 0.3024, 0.614, 0.0695], ["Ti", "2i", 0.3044, 0.6122, 0.5599], ["Ti", "2i", 0.3827, 0.8596, 0.3506], ["Ti", "2i", 0.4004, 0.854, 0.8341], ["O", "2i", 0.0422, 0.9181, 0.3334], ["O", "2i", 0.0825, 0.8776, 0.8479], ["O", "2i", 0.0841, 0.3217, 0.4706], ["O", "2i", 0.0919, 0.3153, 0.9602], ["O", "2i", 0.173, 0.5803, 0.2154], ["O", "2i", 0.1901, 0.5595, 0.7039], ["O", "2i", 0.3158, 0.9319, 0.5358], ["O", "2i", 0.3195, 0.9572, 0.0645], ["O", "2i", 0.4101, 0.1764, 0.7837], ["O", "2i", 0.4291, 0.1807, 0.2971], ["O", "2i", 0.4319, 0.5909, 0.9074], ["O", "2i", 0.439, 0.5794, 0.4154]], "relaxed_in": "r²SCAN+U (U = 1 eV on Cr and 1.4 eV on Ti)", "starting_structure": "a calculated one from the Alexandria database"}, "ground_state": {"method": "r²SCAN+U", "program": "dft", "energy_above_hull_meV_per_atom": 18, "magnetic_order": "ferromagnetic"}, "notes_on_the_results": {"notes": ["Where the gap without exact exchange is narrow or closed, as it is here, HSE06's electronic permittivity can be far off.", "The remaining notes are on the crystal's structure and ground state.", "The crystal's relaxation began in space group R-3 with 19 atoms in the primitive cell, and didn't keep that symmetry."]}, "run_times": {"this_property": ["HSE06 single point (38 atoms, 24 k-points, spin-polarised): 28 min on 16 vCPUs (Intel Xeon).", "HSE06 DFPT permittivity and Born charges with their ground state (38 atoms, 24 k-points, further k-points of its own for the field's response, spin-polarised): 68 min on 32 vCPUs (Intel Xeon).", "Together these used 44 vCPU-hours."]}}